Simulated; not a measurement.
{"formula": "Y2Se3", "space_group": "Fddd", "property": "phonon spectrum", "method": {"name": "harmonic phonons by finite displacements in r²SCAN+rVV10", "program": "The DFT code for the forces and phonopy 4.13 for the interpolation, with our own scripts for the force constants and sums", "known_error": "In our tests of r²SCAN on insulators without moments, the highest optical frequency at Γ, without any longitudinal shift, was typically 1.3% from the measured one (91 crystals) and the entropy at 298 K 1.2% (62), with nine in ten within about 6 and 4%, but one soft polar mode was 30% too low."}, "notes": ["The force constants are from frozen waves at 5 distinct wavevectors, on a superlattice that is at least 14 Å across.", "The LO–TO splitting is from Born charges and ε∞ found by perturbation theory with r²SCAN.", "The optical frequencies at Γ are without the shift of the longitudinal modes.", "The sums over the modes are given whether or not the crystal survives to each temperature, and leave out anharmonicity and thermal expansion.", "An instability between the calculated wavevectors could be missed, as could a weak one to a uniform strain.", "The Debye temperature is that of a Debye spectrum with the same mean frequency, and can lie far from the usual one, which rests on the sound waves.", "The dispersion's lines are in the reciprocal axes of the conventional cell, and run from Γ up to the wave that doubles the primitive cell. A point with * is interpolated, which is least sure for the lowest branches, and can make a real mode imaginary. At ζ = 0 the longitudinal modes have their shift for that direction.", "Wavevectors q are in the reciprocal axes of the conventional cell. After ≡ comes the shortest equivalent one.", "The remaining notes are on the crystal's structure and ground state.", "The gap in r²SCAN+rVV10 is typically 20 to 30% too narrow, by our tests."], "values": {"has_imaginary_modes": false, "highest_frequency_cm-1": 250, "optical_frequencies_at_gamma_cm-1": [44, 65, 72, 75, 76, 81, 92, 94, 94, 96, 96, 98, 101, 104, 114, 115, 117, 119, 122, 132, 133, 133, 136, 137, 140, 140, 141, 142, 143, 149, 151, 157, 157, 159, 160, 162, 162, 163, 169, 174, 177, 178, 179, 179, 180, 180, 189, 190, 192, 195, 196, 207, 207, 219, 224, 232, 232], "highest_longitudinal_frequency_at_gamma_cm-1": 250, "frequencies_at_zone_boundary_cm-1": {"q = (0, 0, 1)": [28, 28, 38, 38, 58, 58, 74, 74, 87, 87, 96, 96, 96, 96, 103, 103, 103, 103, 118, 118, 121, 121, 132, 132, 135, 135, 136, 136, 139, 139, 149, 149, 153, 153, 157, 157, 158, 158, 169, 169, 170, 170, 172, 172, 178, 178, 180, 180, 192, 192, 192, 192, 197, 197, 211, 211, 228, 228, 245, 245], "q = (0, 1, 0)": [40, 40, 57, 57, 66, 66, 76, 76, 82, 82, 84, 84, 98, 98, 101, 101, 107, 107, 111, 111, 112, 112, 131, 131, 135, 135, 140, 140, 142, 142, 149, 149, 153, 153, 155, 155, 161, 161, 165, 165, 170, 170, 171, 171, 178, 178, 180, 180, 184, 184, 193, 193, 195, 195, 212, 212, 228, 228, 231, 231], "q = (1, 0, 0) ≡ (0, 1, 1)": [40, 40, 61, 61, 73, 73, 78, 78, 78, 78, 85, 85, 93, 93, 95, 95, 107, 107, 112, 112, 118, 118, 131, 131, 132, 132, 140, 140, 147, 147, 148, 148, 151, 151, 153, 153, 162, 162, 162, 162, 171, 171, 173, 173, 175, 175, 176, 176, 186, 186, 190, 190, 200, 200, 220, 220, 223, 223, 231, 231], "q = (1/2, 1/2, 1/2)": [42, 50, 57, 58, 71, 76, 76, 80, 83, 84, 88, 89, 93, 97, 97, 103, 105, 110, 111, 114, 121, 122, 123, 126, 133, 136, 143, 144, 144, 144, 150, 150, 152, 153, 154, 157, 157, 160, 162, 162, 169, 170, 170, 174, 176, 179, 180, 185, 185, 186, 190, 196, 198, 200, 208, 211, 221, 224, 234, 241]}, "dispersion_cm-1": {"(ζ, 0, 0)": {"ζ = 0": [0, 0, 0, 44, 65, 72, 75, 76, 81, 92, 94, 94, 96, 96, 98, 101, 104, 114, 115, 117, 119, 122, 133, 133, 134, 136, 137, 140, 140, 142, 143, 144, 149, 151, 157, 157, 159, 160, 162, 163, 169, 174, 177, 177, 178, 179, 179, 181, 189, 190, 192, 195, 196, 198, 207, 219, 224, 232, 232, 248], "ζ = 1/2*": [46, 53, 54, 56, 61, 68, 74, 79, 80, 84, 87, 92, 93, 97, 98, 105, 105, 110, 114, 115, 116, 118, 131, 133, 134, 137, 142, 143, 143, 144, 150, 151, 153, 154, 156, 156, 161, 163, 165, 166, 167, 173, 175, 175, 178, 179, 180, 181, 182, 182, 191, 192, 199, 204, 211, 212, 219, 224, 226, 239], "ζ = 1": [40, 40, 61, 61, 73, 73, 78, 78, 78, 78, 85, 85, 93, 93, 95, 95, 107, 107, 112, 112, 118, 118, 131, 131, 132, 132, 140, 140, 147, 147, 148, 148, 151, 151, 153, 153, 162, 162, 162, 162, 171, 171, 173, 173, 175, 175, 176, 176, 186, 186, 190, 190, 200, 200, 220, 220, 223, 223, 231, 231]}, "(0, ζ, 0)": {"ζ = 0": [0, 0, 0, 44, 65, 72, 75, 76, 81, 93, 94, 94, 96, 96, 98, 101, 104, 114, 117, 119, 119, 122, 132, 133, 133, 136, 137, 140, 140, 141, 142, 143, 149, 151, 157, 159, 160, 162, 162, 163, 169, 170, 174, 178, 178, 179, 180, 181, 189, 190, 192, 195, 196, 207, 207, 213, 224, 232, 232, 248], "ζ = 1/2*": [29, 30, 56, 59, 65, 67, 70, 77, 78, 83, 87, 97, 99, 100, 101, 104, 104, 111, 113, 114, 115, 119, 123, 126, 134, 135, 141, 141, 141, 143, 147, 147, 152, 152, 156, 156, 158, 161, 164, 165, 167, 168, 171, 174, 174, 177, 178, 180, 181, 185, 187, 196, 202, 204, 214, 217, 219, 236, 238, 238], "ζ = 1": [40, 40, 57, 57, 66, 66, 76, 76, 82, 82, 84, 84, 98, 98, 101, 101, 107, 107, 111, 111, 112, 112, 131, 131, 135, 135, 140, 140, 142, 142, 149, 149, 153, 153, 155, 155, 161, 161, 165, 165, 170, 170, 171, 171, 178, 178, 180, 180, 184, 184, 193, 193, 195, 195, 212, 212, 228, 228, 231, 231]}, "(0, 0, ζ)": {"ζ = 0": [0, 0, 0, 44, 65, 72, 75, 76, 81, 92, 94, 94, 96, 96, 98, 101, 104, 114, 115, 117, 119, 124, 132, 133, 133, 136, 137, 140, 140, 141, 142, 143, 149, 157, 157, 158, 159, 160, 162, 163, 169, 174, 177, 178, 179, 179, 180, 181, 182, 189, 190, 193, 195, 207, 207, 219, 224, 232, 232, 250], "ζ = 1/2*": [15, 19, 30, 40, 55, 72, 73, 78, 86, 88, 92, 93, 96, 96, 99, 102, 103, 113, 117, 118, 119, 123, 132, 133, 134, 136, 137, 137, 138, 142, 145, 146, 152, 156, 156, 158, 158, 159, 165, 166, 169, 174, 175, 175, 176, 177, 178, 183, 185, 190, 191, 194, 199, 201, 203, 222, 224, 227, 239, 248], "ζ = 1": [28, 28, 38, 38, 58, 58, 74, 74, 87, 87, 96, 96, 96, 96, 103, 103, 103, 103, 118, 118, 121, 121, 132, 132, 135, 135, 136, 136, 139, 139, 149, 149, 153, 153, 157, 157, 158, 158, 169, 169, 170, 170, 172, 172, 178, 178, 180, 180, 192, 192, 192, 192, 197, 197, 211, 211, 228, 228, 245, 245]}}, "density_of_states": {"bin_width_cm-1": 20, "percent_of_modes": [0, 1, 5, 8, 10, 11, 9, 17, 16, 11, 5, 6, 1]}, "mean_frequency_cm-1": 141, "mean_frequency_by_element_cm-1": {"Y": 145, "Se": 138}, "debye_temperature_of_the_mean_frequency_K": 270, "widest_gap_cm-1": 0, "zero_point_energy_meV_per_atom": 26.2, "vibrational_free_energy_meV_per_atom": {"50 K": 26, "100 K": 21, "200 K": -1, "298 K": -34, "600 K": -180, "1000 K": -433}, "vibrational_entropy_J_per_K_mol_atoms": {"50 K": 4.2, "100 K": 13.5, "200 K": 27.8, "298 K": 37.1, "600 K": 54.1, "1000 K": 66.8}, "isochoric_heat_capacity_J_per_K_mol_atoms": {"50 K": 8.7, "100 K": 17.7, "200 K": 22.7, "298 K": 23.9, "600 K": 24.7, "1000 K": 24.8}, "isochoric_specific_heat_at_298_K_J_per_g_K": 0.288, "mean_on_site_force_constant_N_per_m": {"Y": 126, "Se": 99}, "rms_displacement_along_one_axis_at_298_K_Å": {"Y": 0.093, "Se": 0.095}, "rms_displacement_along_one_axis_at_0_K_Å": {"Y": 0.041, "Se": 0.043}, "rms_displacement_by_axis_at_298_K_Å": {"Y": {"a": 0.096, "b": 0.092, "c": 0.09}, "Se": {"a": 0.096, "b": 0.093, "c": 0.095}}}, "structure": {"origin_choice": 2, "cell": {"a": 8.176, "b": 11.46, "c": 24.404}, "sites": [["Y", "16g", 0.125, 0.125, 0.0409], ["Y", "16g", 0.125, 0.125, 0.3779], ["Se", "16e", 0.368, 0.125, 0.125], ["Se", "32h", 0.1178, 0.3729, 0.2063]], "relaxed_in": "r²SCAN+rVV10", "starting_structure": "a calculated one from the Materials Project"}, "ground_state": {"method": "r²SCAN+rVV10", "program": "dft", "energy_above_hull_meV_per_atom": 0, "magnetic_order": "none"}, "notes_on_the_results": {"notes": ["The zone's boundary is listed only where a wave doubles the cell. The softest mode there has 55% of its kinetic energy on Se and 45% on Y, and moves the atoms mostly along b.", "The spectrum has no gap wider than 6 cm⁻¹."]}, "run_times": {"this_property": ["r²SCAN+rVV10 single point, 75 runs: from 14 s (20 atoms, 72 k-points) to 2.7 min (40 atoms, 36 k-points) on 16 vCPUs (AMD EPYC), summing to 82 min.", "r²SCAN DFPT permittivity and Born charges with their ground state (20 atoms, 32 k-points, further k-points of its own for the field's response): 87 s on 16 vCPUs (AMD EPYC).", "phonopy, phonon spectrum and thermal properties from given force constants (20 atoms): 4 s on 4 vCPUs (AMD EPYC).", "phonopy, phonon density of states from given force constants (20 atoms): 3 s on 4 vCPUs (AMD EPYC).", "phonopy, phonon dispersion from given force constants (20 atoms): 2 s on 4 vCPUs (AMD EPYC).", "Together these used 22 vCPU-hours."]}}